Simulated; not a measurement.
{"formula": "CuV4Se8", "space_group": "F-43m", "property": "Bader charges", "method": {"name": "r²SCAN, with Bader's analysis of the density", "program": "our DFT code", "known_error": "In our tests on over 100 crystals, our DFT code's and VASP's mean charges of an element differed by 0.01 e in the median, and by about 0.3 e at most, in perchlorates, where our DFT code's match a calculation with all the electrons."}, "notes": ["A Bader charge is not an oxidation state: in a salt it's usually smaller, and in an alloy it also counts how the atoms share the space.", "Our own script averages the atoms' charges, and gives any maximum of the density on a bond between two like atoms of a non-metal or metalloid to those atoms.", "Electrons between the atoms, as in an electride, count as an atom's unless the density has a maximum there.", "The remaining notes are on the crystal's structure and ground state.", "Without a U, r²SCAN can turn an insulating sulfide or selenide with moments into a metal, as r²SCAN did GaV₄S₈ in our tests, though most such metals had no gap in HSE06 either.", "r²SCAN can give a metal moments that are too large, or that the real one lacks, and can choose the wrong order."], "structure": {"cell": {"a": 10.181}, "sites": [["Cu", "4a", 0, 0, 0], ["V", "16e", 0.3892, 0.3892, 0.3892], ["Se", "16e", 0.1342, 0.1342, 0.1342], ["Se", "16e", 0.6285, 0.6285, 0.6285]], "relaxed_in": "r²SCAN", "starting_structure": "a calculated one from the Alexandria database"}, "values": {"mean_charges_e": {"Cu": 0.48, "V": 1.4, "Se": -0.76}, "mean_basin_volumes_Å3": {"Cu": 14.6, "V": 10.1, "Se": 26.1}}, "ground_state": {"method": "r²SCAN", "program": "our DFT code", "energy_above_hull_meV_per_atom": 9, "magnetic_order": "ferromagnetic"}, "run_times": {"this_property": ["Our DFT code, r²SCAN single point with Bader charges (13 atoms, 8×8×8 k-mesh, spin-polarised): 43 s on 16 vCPUs (AMD EPYC)."]}}